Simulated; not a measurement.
{"formula": "La2MgIn5", "space_group": "I4/mmm", "property": "electric field gradients and quadrupole couplings", "method": {"name": "r²SCAN", "program": "dft", "known_error": "In our tests on 74 crystals, 83 quadrupole couplings of various elements lay typically 10% from the measured ones, and within 25% four times in five, though small ones can be far off."}, "notes": ["The gradients are for atoms at rest. Vzz is the tensor's principal value of largest size. A coupling is the size of eQVzz/h, for the isotope's tabulated quadrupole moment Q (Stone, IAEA, INDC(NDS)-0833, 2021). A site's number counts its element's sites in the structure's order.", "Spin–orbit coupling is left out, which can move the gradients at and beside In. In our tests it moved some heavy elements' by next to nothing, and Bi's in Bi₂Se₃ by over half."], "caution": "Some of these results are doubtful; see the notes after them.", "structure": {"cell": {"a": 6.75, "c": 9.428}, "sites": [["La", "4c", 0, 0.5, 0], ["Mg", "2a", 0, 0, 0], ["In", "2b", 0, 0, 0.5], ["In", "8f", 0.25, 0.25, 0.25]], "relaxed_in": "r²SCAN", "starting_structure": "a calculated one from the Alexandria database"}, "values": {"sites": {"La": {"Vzz_1e21_V_per_m2": 2.02, "asymmetry": 0.55, "isotope": "139La", "quadrupole_coupling_size_MHz": 10.0, "highest_NQR_line_MHz": 2.08}, "Mg": {"Vzz_1e21_V_per_m2": 0.71, "asymmetry": 0.0, "isotope": "25Mg", "quadrupole_coupling_size_MHz": 3.43, "highest_NQR_line_MHz": 1.03}, "In1": {"Vzz_1e21_V_per_m2": 10.1, "asymmetry": 0.0, "Vzz_axis": "along c", "isotope": "115In", "quadrupole_coupling_size_MHz": 189, "highest_NQR_line_MHz": 31.5}, "In2": {"Vzz_1e21_V_per_m2": 12.2, "asymmetry": 0.38, "Vzz_axis": "at 37° to its shortest bond (to In)", "isotope": "115In", "quadrupole_coupling_size_MHz": 228, "highest_NQR_line_MHz": 37.5}}}, "ground_state": {"method": "r²SCAN", "program": "dft", "energy_above_hull_meV_per_atom": 24, "magnetic_order": "none"}, "notes_on_the_results": {"notes": ["By Löwdin's projections, In1's p orbital along the axis of Vzz holds 0.55 electrons, and the two across it 0.69 each on average; In2's p orbital along the axis of Vzz holds 0.59 electrons, and the two across it 0.76 each on average. These counts move charge from anions to cations, so they compare only between sites with like neighbours, and to about 0.03 electron. In our tests an imbalance of under 0.2 electron followed the gradient poorly.", "At La and Mg, a coarser mesh of k-points may change the gradient by up to a quarter, or by 0.04 × 10²¹ V/m² where it is small."]}, "run_times": {"this_property": ["r²SCAN single point with electric field gradients (8 atoms, 12×12×12 k-mesh): 12 s on 16 vCPUs (AMD EPYC).", "r²SCAN single point with electric field gradients (8 atoms, 10×10×10 k-mesh): 25 s on 4 vCPUs (AMD EPYC).", "r²SCAN single point (8 atoms, 432 k-points): 19 s on 4 vCPUs (AMD EPYC).", "Together these used 6.1 vCPU-minutes."]}}